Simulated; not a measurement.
{"formula": "Rb2Sr(SeO4)2", "space_group": "R-3m", "property": "band gap", "method": {"name": "HSE06, without phonons or spin–orbit coupling, but for the values that name the coupling", "program": "dft"}, "structure": {"cell": {"a": 5.756, "c": 22.013}, "sites": [["Rb", "6c", 0, 0, 0.1985], ["Sr", "3a", 0, 0, 0], ["Se", "6c", 0, 0, 0.3974], ["O", "6c", 0, 0, 0.323], ["O", "18h", 0.1564, 0.8436, 0.5778]], "relaxed_in": "r²SCAN", "starting_structure": "a calculated one from the Materials Cloud three-dimensional crystals database, as copied in the data set Massive Atomic Diversity"}, "values": {"band_gap_eV": 6.07, "gap_type": "direct", "valence_top_at": "Γ", "conduction_bottom_at": "Γ", "least_direct_gap_eV": 6.07, "band_gap_with_spin_orbit_eV": 6.07}, "ground_state": {"method": "r²SCAN", "program": "dft", "energy_above_hull_meV_per_atom": 0, "band_gap_eV": 4.79, "magnetic_order": "none"}, "notes_on_the_results": {"notes": ["Spin–orbit coupling doesn't change the gap in r²SCAN on this structure, and so is taken not to change HSE06's."], "on_the_method": {"known_error": "In our tests on 19 crystals other than halides to which it gave over 6 eV, HSE06 missed the measured gap, mostly an edge of absorption, by 0.65 eV on average, and was usually too narrow."}}, "run_times": {"this_property": ["HSE06 single point with band energies (13 atoms, 25 k-points, bands at 3 k-points): 11 s on 16 vCPUs (AMD EPYC).", "r²SCAN+SOC single point with band energies (13 atoms, 49 k-points, with a search for the band edges over many further k-points): 10 s on 16 vCPUs (AMD EPYC).", "Together these used 5.6 vCPU-minutes.", "Of these, the runs added for a study of the band edges with spin–orbit coupling (methods run: r²SCAN+SOC) used 2.7 vCPU-minutes.", "A calculation may also rest on runs that weren't added for it."]}}